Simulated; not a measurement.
{"film": "amorphous In–Zn oxide (In:Zn = 5:1)", "defect": "an oxygen vacancy", "method": "Plane-wave PAW DFT in VASP 6.6.1, with the potentials In_d, Ga_d_GW, Zn, O and H, at 450 eV, in a periodic amorphous cell of about 72 metal atoms, made self-consistent at the one k-point (¼, ¼, ¼). Each run begins with a rough one in PBEsol, which in a charged cell gives a BRMIX warning, as it starts from neutral atoms. Every run is a single point at a structure that r²SCAN relaxed in our DFT code, in a cell that a learned potential had quenched. A defect's structure is a minimum from a search about one site. It needn't be the lowest there, nor its charge the stable one. The cell has one defect for about 100 O, and a uniform background cancels any charge. Its O are matched to the perfect film's by the least movement, which also names any vacant site, and a distance from the defect is from the nearest of that site and its H. r²SCAN and LAK are meta-GGAs, and HSE06 is a screened hybrid. A shift is a core electron's binding energy, as XPS sees it, less its element's mean in the perfect cell. An initial-state shift has no hole, and is that of the depth of r²SCAN's 1s level, for the metals too. A shift with the hole comes from the cost in total energy of taking an electron from one atom's O 1s, In 3d, Ga 2p or Zn 2p shell and out of the cell, while the valence electrons relax, without spin, and the atoms and the other core electrons are held. That cost less the 1s level's depth is set against its mean over eight O, or two atoms of that metal, drawn at random from the perfect cell, and the difference is added to the initial-state shift. A defect's cell is aligned with the perfect one on the levels of the half of the atoms that lie furthest from the defect. The atoms described are any hydroxyl's O, the nearest metal to any H on metal and, where electrons are trapped, the nearby metal or pair of metals whose spheres gain most s electrons in r²SCAN. Beside an H, those must also match the metals that hold the electrons in our DFT code. If that leaves no O or no metal, the most changed one is added, which is that within 4 Å whose 1s level the defect moves most, up or down. In, Ga and Zn count as bonded to O within 2.65, 2.35 and 2.5 Å, and to H within 2.45, 2.2 and 2.25, and H to O within 1.3.", "film's_making": "The film is modelled by 7 cubic, periodic and stoichiometric cells of 174 atoms, with no surface and no hydrogen of their own. A learned potential cooled each from a melt, at 30 K/ps from 1,900 to 700 K, at no pressure. Most compositions were cooled more slowly, but those like this one then tend to crystallise. 1 more of this film's cells was dropped for beginning to crystallise. r²SCAN relaxed the cells to zero pressure, though a cube keeps a shear stress of about 1 GPa, and aged them: it put a vacancy (neutral, and +2) or a proton at each O, or a hydride beside each metal atom, relaxed, undid that and relaxed again, and kept any form that was over 0.04 eV lower with no O–O or metal–metal bond. A wider search can still find lower ones. A sputtered or ALD film isn't made so, and its structure may differ.", "known_errors": "An initial-state shift can have the wrong sign beside a defect: in our first 450 or so defects, r²SCAN's hole added 0.4 to 1.0 eV at a hydroxyl, and took 0.3 to 1.0 eV from a metal with trapped electrons, 0.2 ± 0.1 from a hydride's metal and 0.1 ± 0.2 from an O beside a vacancy. Beside a charged defect that was alone, with no free carriers, the shifts would be roughly 0.2 eV higher for each positive charge and lower for each negative one, which can be 100% of them, and that isn't added. The few drawn atoms leave the zero of the shifts with a hole unsure by about 0.04 eV, or 8% of a shift of 0.5 eV. In five defects' cells, a cutoff of 600 eV or four k-points moved r²SCAN's shifts by at most 0.01 eV, or 2% of their mean size. Between gases, such shifts were within about 5% of those of PySCF with all electrons, though each metal had only two or three gases. No larger cell was tried, and no second code has repeated a film.", "lab_check": "Against hydroxyls' measured O 1s shifts in eight crystalline hydroxides and oxyhydroxides, r²SCAN's were 14% (0.16 eV) off on average, mostly too small, which passes our bar of 25%. LAK's and HSE06's were 12% off. In amorphous InGaZnO₄, ZnGa₂O₄ and ZnAl₂O₄, seven separations of O 1s from a metal's line, less the same in that metal's own oxide, were 92% (0.23 eV) off in r²SCAN, which misses that bar, though the sources themselves scatter by 0.1 to 0.3 eV. The shifts of metal–metal bonds in GaSe and InSe had the right sign and were 33% too small, but are too few for a test. No shift at a vacancy or a hydride was checked.", "series": "XPS shifts: oxygen vacancies in amorphous In–Zn oxide (In:Zn = 5:1)", "cell": {"name": "cell 3, site 139", "atoms_with_no_defect": "In60 Zn12 O102", "side_Å": 13.24, "film's_density_g/cm³": 6.63}, "charge": "0", "metals_about_the_vacant_site_in_the_perfect_film": "In3Zn", "atoms_within_4_Å_of_the_defect_or_described_below,_by_their_numbers_in_this_cell,_xyz_in_Å": "the vacant site: 0.00 0.00 0.00; In 47: 0.39 -1.17 1.54; In 22: -1.18 -1.49 -1.01; In 20: 1.15 0.76 -2.07; O 170: -0.77 -0.21 -2.66; O 97: 2.63 0.86 -0.40; O 159: -0.71 -2.82 0.54; O 84: -2.90 -0.30 -0.87; O 151: -0.29 2.26 -2.12; O 119: 1.89 -2.41 0.58; O 96: 2.02 -0.18 2.48; O 80: -0.69 2.82 1.40; O 146: -2.51 0.25 2.08; Zn 65: -2.46 1.95 1.16; In 50: 2.60 1.62 1.64; In 23: 3.14 -1.33 -0.73; O 123: 0.11 -2.73 -2.34; In 3: -2.41 1.23 -2.40; In 29: -0.74 3.59 -0.57; O 72: 2.49 -0.77 -2.65; O 113: -2.63 2.58 -0.71; O 81: -0.38 -1.88 3.35; Zn 69: -2.23 -1.68 2.84", "about_this_form": ["In r²SCAN this form's highest filled level lies over the conduction edge or within 0.3 eV of it, so in a larger cell the band may take its electrons."], "atoms": [{"line": "O 1s of atom 80", "is": "the most changed O within 4 Å", "neighbours_(and_how_many_O_each_metal_has)": "Zn at 1.99 Å (4 O), In at 2.11 Å (6 O), In at 2.12 Å (5 O)", "from_the_defect_Å": 3.23, "in_the_perfect_film": "Zn at 2.07 Å (4 O), In at 2.20 Å (5 O), In at 2.21 Å (6 O), In at 2.27 Å (5 O)", "moved_from_there_Å": 0.63, "initial-state_shift_in_r²SCAN_eV": 0.04, "of_which_the_change_from_the_perfect_film_eV": -0.4, "shift_with_the_hole_eV": {"r²SCAN": -0.09, "LAK": -0.09, "HSE06": -0.11}}, {"line": "In 3d of atom 47", "is": "a metal with a share of the trapped electrons", "neighbours": "O at 2.10, 2.13, 2.17 and 2.22 Å; nearest metal Zn at 2.98 Å", "from_the_defect_Å": 1.97, "in_the_perfect_film": "O at 2.07, 2.10, 2.11, 2.13 and 2.16 Å; nearest metal Zn at 3.02 Å", "moved_from_there_Å": 0.23, "s_electrons_gained_in_r²SCAN": 0.09, "initial-state_shift_in_r²SCAN_eV": 0.33, "of_which_the_change_from_the_perfect_film_eV": 0.33, "shift_with_the_hole_eV": {"r²SCAN": -0.67, "LAK": -0.75, "HSE06": -0.81}}], "other_atoms_within_4_Å": {"columns": "the atom (and its neighbours), its distance from the defect in Å, its initial-state shift in r²SCAN, and the change in that from the perfect film, in eV", "rows": ["In 22 (5 O, was 6 O) 2.15 0.08 0.48", "In 20 (5 O, was 6 O) 2.49 0.37 0.22", "O 170 (In4) 2.78 0.16 0.21", "O 97 (In4) 2.80 0.57 0.13", "O 159 (In4) 2.96 -0.08 0.12", "O 84 (In4) 3.05 -0.17 0.09", "O 151 (In4) 3.11 -0.29 0.10", "O 119 (In4) 3.12 0.41 -0.06", "O 96 (In3) 3.21 0.31 0.03", "O 146 (InZn3) 3.27 0.05 -0.04", "Zn 65 (4 O) 3.35 0.24 0.19", "In 50 (5 O) 3.47 0.64 0.09", "In 23 (6 O) 3.49 0.20 0.03", "O 123 (In4) 3.60 -0.15 -0.03", "In 3 (7 O) 3.62 -0.17 0.01", "In 29 (5 O) 3.71 -0.20 -0.17", "O 72 (In4) 3.72 0.04 0.07", "O 113 (In3Zn) 3.75 -0.20 -0.07", "O 81 (In2Zn) 3.86 0.09 -0.14", "Zn 69 (4 O) 3.99 0.14 0.05"]}, "initial-state_shifts_in_r²SCAN_of_the_cell's_101_O": {"mean_change_from_the_perfect_film_of_the_13_within_4_Å_eV": 0.0, "greatest_eV": {"here": 0.72, "at_the_same_sites_in_the_perfect_film": 0.75}, "number_over_+0.8_eV": {"here": 0, "at_the_same_sites_in_the_perfect_film": 0}}, "mean_seconds_for_one_hole_on_16_vCPUs,_with_the_last_two_starting_from_r²SCAN's_orbitals": {"the start in PBEsol": 265, "r²SCAN": 435, "LAK": 572, "HSE06": 2586}, "run_times": ["r²SCAN ground state, with core levels and field gradients, in VASP, 2 runs (173 to 174 atoms): 589 to 604 s each on 16 vCPUs (AMD EPYC).", "single points with a core hole in r²SCAN, then LAK, then HSE06, in VASP, 2 runs (173 atoms): 3,302 to 4,417 s each on 16 vCPUs (AMD EPYC).", "LAK ground state, with core levels and field gradients, in VASP (173 atoms): 907 s on 16 vCPUs (AMD EPYC).", "HSE06 ground state, with core levels and field gradients, in VASP (173 atoms): 2,549 s on 16 vCPUs (AMD EPYC)."]}